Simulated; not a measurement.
{"formula": "LaAgSbO", "space_group": "P4/nmm", "property": "plasma frequency and Fermi velocity", "method": {"name": "r²SCAN", "program": "The DFT code and BoltzTraP2 26.3.1", "known_error": "In our tests on 28 metals, its plasma frequencies missed the measured ones by 13% in the median and were mostly too high, most of all in the magnets Fe and FeSn, at 1.7 and 2.6 times the measured."}, "notes": ["BoltzTraP2 interpolated the bands from 288 irreducible k-points. The sums over the Fermi surface are at 300 K, without spin–orbit coupling. The plasma frequency is Drude's, unscreened. All electrons are taken to have one mean free path λ, which isn't calculated. Correlations that make electrons heavier are left out."], "structure": {"origin_choice": 2, "cell": {"a": 4.144, "c": 10.438}, "sites": [["La", "2c", 0.25, 0.25, 0.3859], ["Ag", "2a", 0.75, 0.25, 0], ["Sb", "2c", 0.25, 0.25, 0.8147], ["O", "2b", 0.75, 0.25, 0.5]], "relaxed_in": "r²SCAN", "starting_structure": "a calculated one from the Alexandria database"}, "values": {"plasma_frequency_eV": 3.48, "rms_fermi_velocity_1e5_m_per_s": 6.52, "resistivity_times_mean_free_path_1e-16_ohm_m2": 27.4, "lowest_plasma_frequency_eV": 0.54, "highest_plasma_frequency_eV": 4.25, "resistivity_times_mean_free_path_along_best_axis_1e-16_ohm_m2": 18.5, "resistivity_times_mean_free_path_along_worst_axis_1e-16_ohm_m2": 772}, "ground_state": {"method": "r²SCAN", "program": "dft", "energy_above_hull_meV_per_atom": 34, "magnetic_order": "none"}, "notes_on_the_results": {"notes": ["The plasma frequency is 4.25 eV in the ab plane and 0.54 along c, with a root mean square of 3.48. On their own k-mesh, these sums have 0.24 states per eV and atom at the Fermi level.", "The resistivity times λ is 18.5 × 10⁻¹⁶ Ω m² in the ab plane and 772 along c, with a harmonic mean of 27.4."]}, "run_times": {"this_property": ["r²SCAN single point with band energies, 2 runs (8 atoms, 256 k-points): 13 s (bands at 126 k-points) and 20 s (bands at 50 k-points) on 4 vCPUs (AMD EPYC).", "r²SCAN single point with band energies, 3 runs (8 atoms, 256 k-points): from 10 s (bands at 288 k-points) to 18 s (bands at 320 k-points) on 16 vCPUs (AMD EPYC), summing to 42 s.", "BoltzTraP2, band interpolation and Boltzmann transport, 3 runs (8 atoms, 5 bands): from 3 s (50 irreducible k-points) to 3 s (288 irreducible k-points) on 4 vCPUs (AMD EPYC), summing to 9 s.", "Together these used 14 vCPU-minutes."]}}